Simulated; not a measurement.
{"series": "Core levels after adsorption of the hydrogen halides on bare monoclinic ZrO₂(-111)", "what_changes": "the halogen", "about": "These values are gathered from the members' own records, and the series may have further members that aren't given here. A pair of members is compared in the methods that have both. The methods disagree on it if two put it in opposite orders, each by more than any stated margin, and it's otherwise too close to tell if one is within that margin. Signs are counted likewise. A percentage is null where the mean size is within the margin. Agreement between methods doesn't show that they're right.", "quantities": [{"quantity": "shift of the named atom's line from the free molecule's, in eV", "methods_and_checks": ["Plane-wave PAW DFT in VASP 6.6.1, as the difference of total energies with and without a core hole, corrected on a surface for the hole's periodic images. Each functional takes the same structure, which r²SCAN+rVV10 in our DFT code relaxed, mostly from a learned potential's proposal. Each element's binding energies are tied to one measured line, so the functionals' agreement on their size shows little, and it's their changes between members that test them. The runs have a frozen core, and on our test molecules r²SCAN's 2p shifts of Al, Si, P and S were on average 6 to 7% larger than all-electron PySCF's, by up to 0.6 eV, and some metals' were off by as large a share or more. A small shift whose initial- and final-state parts nearly cancel can be off by a larger one. A member with unlike atoms of an element gives the sort that its note names. Unless the quantity names an element, that atom can be of another element from one member to the next, as the one that binds comes first. Outside metals each face has its own zero, its vacuum level, so a change of binding energy between faces includes that of their potentials, and spectra wouldn't show it as it stands. Members can differ in their site and coverage, and their own records have the known errors."], "members": [{"member": "HF", "note": "1s of F in HF, bonded to H, and to Zr of the surface; counted from free HF's F bonded to H; its sort is unchecked against measurements", "r²SCAN": -3.31, "HSE06": -3.34, "PBEsol": -3.36}, {"member": "HBr", "note": "3d5/2 of Br in HBr, bonded to H, and to Zr of the surface; counted from free HBr's Br bonded to H; its sort is unchecked against measurements", "r²SCAN": -0.6, "HSE06": -0.56, "PBEsol": -0.69}], "agreement": {"margin": 0.1, "all methods": {"on_each_member's_sign": {"agree": 2, "disagree": 0}, "on_each_pair's_order": {"agree": 1, "disagree": 0}}, "HSE06 against r²SCAN": {"on_each_member's_sign": {"agree": 2, "disagree": 0}, "on_each_pair's_order": {"agree": 1, "disagree": 0}, "mean_difference": 0.005, "mean_absolute_difference_as_percent_of_the_mean_size": 1.8, "mean_absolute_difference_in_changes_between_members_as_percent_of_their_mean_size": 2.6}, "PBEsol against r²SCAN": {"on_each_member's_sign": {"agree": 2, "disagree": 0}, "on_each_pair's_order": {"agree": 1, "disagree": 0}, "mean_difference": -0.07, "mean_absolute_difference_as_percent_of_the_mean_size": 3.6, "mean_absolute_difference_in_changes_between_members_as_percent_of_their_mean_size": 1.5}}}, {"quantity": "shift from the substrate's own line, of a surface atom that the species has changed, in eV", "methods_and_checks": ["Plane-wave PAW DFT in VASP 6.6.1, as the difference of total energies with and without a core hole, corrected on a surface for the hole's periodic images. Each functional takes the same structure, which r²SCAN+rVV10 in our DFT code relaxed, mostly from a learned potential's proposal. Each element's binding energies are tied to one measured line, so the functionals' agreement on their size shows little, and it's their changes between members that test them. The runs have a frozen core, and on our test molecules r²SCAN's 2p shifts of Al, Si, P and S were on average 6 to 7% larger than all-electron PySCF's, by up to 0.6 eV, and some metals' were off by as large a share or more. A small shift whose initial- and final-state parts nearly cancel can be off by a larger one. A member with unlike atoms of an element gives the sort that its note names. Unless the quantity names an element, that atom can be of another element from one member to the next, as the one that binds comes first. Outside metals each face has its own zero, its vacuum level, so a change of binding energy between faces includes that of their potentials, and spectra wouldn't show it as it stands. Members can differ in their site and coverage, and their own records have the known errors."], "members": [{"member": "HF", "note": "3d5/2 of surface Zr bonded to 6 O, and to F of the species; its sort is unchecked against measurements", "r²SCAN": 0.08, "HSE06": 0.09, "PBEsol": 0.08}, {"member": "HBr", "note": "3d5/2 of surface Zr bonded to 6 O, and to Br of the species; its sort is unchecked against measurements", "r²SCAN": 0.19, "HSE06": 0.21, "PBEsol": 0.17}], "agreement": {"margin": 0.1, "all methods": {"on_each_member's_sign": {"agree": 1, "disagree": 0, "too_close_to_tell": 1}, "on_each_pair's_order": {"agree": 0, "disagree": 0, "too_close_to_tell": 1}}, "HSE06 against r²SCAN": {"on_each_member's_sign": {"agree": 1, "disagree": 0, "too_close_to_tell": 1}, "on_each_pair's_order": {"agree": 1, "disagree": 0}, "mean_difference": 0.015, "mean_absolute_difference_as_percent_of_the_mean_size": 11.1, "mean_absolute_difference_in_changes_between_members_as_percent_of_their_mean_size": 9.1}, "PBEsol against r²SCAN": {"on_each_member's_sign": {"agree": 1, "disagree": 0, "too_close_to_tell": 1}, "on_each_pair's_order": {"agree": 0, "disagree": 0, "too_close_to_tell": 1}, "mean_difference": -0.01, "mean_absolute_difference_as_percent_of_the_mean_size": 7.4, "mean_absolute_difference_in_changes_between_members_as_percent_of_their_mean_size": 18.2}}}]}